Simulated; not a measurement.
{"material": "A free film of polar orthorhombic (Pca2₁) HfO2 with (001) faces, 8 layers of cations thick, in a 1×2 cell, at its crystal's own lattice, with 1 × (O²⁻ added on the polarisation's positive face and O²⁻ taken off on its negative one) in the cell", "series": ["A free film of polar orthorhombic (Pca2₁) HfO2 with (001) faces, in a 1×2 cell, at its crystal's own lattice, with 1 × (O²⁻ added on the polarisation's positive face and O²⁻ taken off on its negative one) in the cell. What changes is the thickness.", "A free film of a compound in the phase polar orthorhombic (Pca2₁) with (001) faces, 8 layers of cations thick, in a 1×2 cell, at its crystal's own lattice, with 1 × (O²⁻ added on the polarisation's positive face and O²⁻ taken off on its negative one) in the cell. What changes is the compound."], "method": "Plane-wave PAW DFT in VASP 6.6.1, with static nuclei and a 600 eV cutoff, on a neutral periodic film of Hf32O64 with 14 Å of vacuum and a dipole correction. It was cut from the crystal's r²SCAN+rVV10 structure (indexed on a cell of 5.225, 5.015 and 5.038 Å at 90.0°, 90.0° and 90.0°), with a face of 5.015 × 10.449 Å at 90.0°. Energies are on a 2×1 k-mesh that is shifted off Γ. Levels are on a 2×1 one with Γ, which can miss a band's edge, and so are HSE06's energies, as differences from r²SCAN+rVV10's. One-shot HSE06 is HSE06's energy and levels on r²SCAN+rVV10's orbitals, without self-consistency. There is no vibrational energy, substrate or electrode. The learned potential PET-MAD, with an electrostatic term of ours, relaxed 746 arrangements of a face on 1 cut of the crystal, with the inside held, and then 48 whole films. It also relaxed 12 starts made from the forms that like films take at another thickness or strain, in a smaller cell or in a like compound. This film comes from such a start. With steps from PET-MAD, r²SCAN+rVV10 relaxed 7 structures, and this is the lowest that keeps the phase. The others ended +0.05, +0.05, +0.05, +0.10, +0.10 and +0.43 eV from it. No larger cell was searched, and no other phase unless this film or a like one fell into it. Its cations were cut only as they can be in the face's smallest cell. Every atom was free, with no symmetry. The other functionals' values are single points on that structure and on its crystal's. By our own marks, a film keeps its phase if at most a twentieth of its middle layers' bonds break, as few are new, and as vectors they lie within 0.35 Å of the crystal's on average. A bond that moves by over 1.2 Å counts as broken.", "known_errors": ["We have no measured energy for this sort of ending.", "The crystals' ionisation energies in HSE06, one-shot or self-consistent, against 9 from photoemission on oxides and GaN: 7% off on average (our mark is 10%), and 3 are too large in size; the changes between them are 71% off (mark 50%), and 24 of 27 go the right way. This missed our marks.", "A search with twice the effort, from another seed, found a lower form, by over 0.02 J/m², in 3 of 34 films with an ending or moved ions that keep their phase. The largest gain was 0.09 J/m², or 8% of their mean surface energy.", "The records give the forms so found, but a film with no such start may have missed as much.", "In PBEsol, Quantum ESPRESSO's energies for each area differ from VASP's by 1.1% on average, in 82 of our bare films.", "On average over the 348 of our bare HfO2 films that had both, one-shot HSE06 differs from self-consistent HSE06 by 0.3% in the energy for each area, +0.05 eV (+0.6%) in the ionisation energy and +0.13 eV (+2.5%) in the gap.", "Another code, our DFT code, with its own PAW files, puts the polar, antipolar and tetragonal crystals' r²SCAN+rVV10 energies over the monoclinic's within 2.1 meV per cation of VASP's, and within 3.5%."], "doubts": ["Some of these results are doubtful; see the notes after them."], "thickness_at_the_crystal's_density_nm": 2.02, "r²SCAN+rVV10_phase": "Of the 140 bonds that its middle has as cut, it has broken 0, and it has made 0 new. As vectors they lie 0.10 Å from the crystal's. The coordination there is 6.8. So it keeps its phase.", "energies": {"about": "The film's energy over that of its crystal, for the area of its two faces, so it's their mean.", "surface_energy_J_per_m2": {"r²SCAN+rVV10": 2.347, "r²SCAN": 2.063, "PBEsol": 1.938, "LDA": 2.233, "one-shot HSE06": 1.887, "spread_as_percent_of_the_main_value": 20}, "the_compound's_usual_phase": "monoclinic (P2₁/c)", "the_film's_energy_over_that_phase's_crystal_meV_per_cation": {"r²SCAN+rVV10": 524.6, "r²SCAN": 483.5, "PBEsol": 456.0, "LDA": 505.0, "one-shot HSE06": 457.6}, "its_own_crystal's_part_of_that_meV_per_cation": {"r²SCAN+rVV10": 44.8, "r²SCAN": 61.7, "PBEsol": 60.0, "LDA": 48.6, "one-shot HSE06": 71.9}, "energy_of_the_change_from_the_bare_film_eV": {"for": "each pair of charges", "r²SCAN+rVV10": 3.275, "r²SCAN": 3.632, "PBEsol": 3.293, "LDA": 3.129, "one-shot HSE06": 3.772, "methods_agree_on_the_sign": "yes"}}, "r²SCAN+rVV10_stress": {"about": "The film's stress beyond its crystal's, as the mean of its two faces. It's positive where a face would shrink, and x is along the cell's first axis.", "surface_stress_N_per_m": {"xx": 0.08, "yy": 1.77, "xy": 0.54}}, "r²SCAN+rVV10_polarisation": {"the_crystal's_bound_charge_by_formal_charges": "1.82 e on each face of the cell (56 μC/cm²), positive on the bottom", "opposite_charge_of_the_moved_ions_e": 2, "cations'_mean_shift_against_the_anions_along_x_y_and_the_normal_A": {"in_the_crystal": [0.0, 0.0, -0.287], "in_the_film's_middle": [0.004, -0.002, -0.316]}, "about_that_shift": "The film's is the crystal's, plus the mean change in each middle cation's offset from the centre of the 8 anions that are its nearest in the unstrained crystal.", "that_shift_in_the_middle_along_the_crystal's_as_percent_of_it": 110}, "levels_eV": {"the_top's_vacuum_over_the_bottom's": {"r²SCAN+rVV10": 0.35, "r²SCAN": 0.35, "PBEsol": 0.34, "LDA": 0.35}, "about_the_edges": "Against the vacuum beside each face. The film's own edges are its last filled and first empty levels, wherever in the film they lie. The crystal's edges are those of the bulk, placed by the mean potential at the middle layers' cations, so they leave out surface states and confinement.", "the_film's_own_edges": {"r²SCAN+rVV10": {"top": {"ionisation_energy": 7.92, "electron_affinity": 3.72}, "bottom": {"ionisation_energy": 7.58, "electron_affinity": 3.38}, "gap": 4.2}, "one-shot HSE06": {"top": {"ionisation_energy": 8.67, "electron_affinity": 3.32}, "bottom": {"ionisation_energy": 8.32, "electron_affinity": 2.98}, "gap": 5.34}}, "the_crystal's_edges": {"r²SCAN+rVV10": {"top": {"ionisation_energy": 8.01, "electron_affinity": 3.0}, "bottom": {"ionisation_energy": 7.67, "electron_affinity": 2.66}, "gap": 5.01}, "one-shot HSE06": {"top": {"ionisation_energy": 8.77, "electron_affinity": 2.49}, "bottom": {"ionisation_energy": 8.42, "electron_affinity": 2.15}, "gap": 6.27}}}, "r²SCAN+rVV10_structure": {"about": "Coordinations are Hoppe's effective ones, with their weighted bond lengths. An anion's charge is Bader's, with its hydrogens'. A face's anions are those down to 1.2 Å under its outer layer of cations.", "space_group_within_0.05_A": "P1", "its_cut_leaves_two_like_faces": false, "the_crystal": {"coordination": 6.8, "bond_A": 2.131, "bader_charge_e": 2.66, "anions": ["8 O on 3 cations at 2.10 Å, -1.32 e", "8 O on 4 cations at 2.17 Å, -1.34 e"]}, "layers_of_cations_from_the_top": {"coordination": [4.8, 6.3, 6.7, 6.8, 6.8, 6.9, 6.6, 4.8], "bond_A": [2.039, 2.124, 2.129, 2.131, 2.131, 2.138, 2.124, 2.031], "bader_charge_e": [2.56, 2.65, 2.66, 2.66, 2.66, 2.66, 2.65, 2.57]}, "spacings_between_them_A": [2.701, 2.531, 2.516, 2.514, 2.491, 2.484, 2.551], "their_changes_from_the_crystal's_percent": [7.2, 0.5, -0.1, -0.2, -1.1, -1.4, 1.3], "each_face's_anions_and_any_foreign_ones_inside": {"top": ["4 O on 2 cations at 1.96 Å, -1.23 e", "3 O on 3 cations at 2.14 Å, -1.34 e"], "bottom": ["5 O on 2 cations at 1.98 Å, -1.26 e", "2 O on 4 cations at 2.23 Å, -1.37 e"]}, "cell_A": [[5.015, 0.0, 0.0], [0.0, 10.449, 0.0], [0.0, 0.0, 34.2]], "fractional_positions": {"O": "0.6240 0.9252 0.7956; 0.0593 0.1558 0.7930; 0.5233 0.3708 0.7902; 0.7103 0.6549 0.7845; 0.1480 0.9069 0.7421; 0.0569 0.4222 0.7383; 0.5545 0.1261 0.7329; 0.4663 0.6194 0.7191; 0.6445 0.8665 0.7189; 0.0539 0.1465 0.7168; 0.5265 0.3637 0.7141; 0.9061 0.5671 0.6653; 0.0582 0.8168 0.6634; 0.0427 0.3222 0.6594; 0.9190 0.0562 0.6559; 0.4411 0.1302 0.6498; 0.5113 0.8809 0.6447; 0.4266 0.6270 0.6437; 0.5151 0.3808 0.6431; 0.8906 0.6840 0.5907; 0.0484 0.4316 0.5875; 0.8976 0.1834 0.5875; 0.0404 0.9290 0.5866; 0.4249 0.1158 0.5722; 0.4298 0.6150 0.5708; 0.5109 0.8651 0.5707; 0.5142 0.3651 0.5704; 0.8946 0.5620 0.5159; 0.8922 0.0596 0.5153; 0.0462 0.8120 0.5145; 0.0480 0.3113 0.5143; 0.4266 0.1286 0.4974; 0.4293 0.6288 0.4972; 0.5161 0.3787 0.4971; 0.5118 0.8777 0.4970; 0.8933 0.1819 0.4440; 0.8867 0.6887 0.4438; 0.0540 0.4363 0.4428; 0.0431 0.9318 0.4394; 0.5226 0.3682 0.4242; 0.4235 0.6178 0.4233; 0.4340 0.1147 0.4231; 0.5101 0.8683 0.4229; 0.0880 0.2946 0.3767; 0.8872 0.5636 0.3754; 0.8961 0.0585 0.3678; 0.0615 0.8076 0.3663; 0.5561 0.3723 0.3522; 0.4514 0.6319 0.3503; 0.4374 0.1271 0.3485; 0.5263 0.8805 0.3468; 0.1021 0.4469 0.3202; 0.9245 0.1923 0.2979; 0.0589 0.9376 0.2969; 0.9286 0.6763 0.2935; 0.5434 0.3804 0.2789; 0.4573 0.6209 0.2769; 0.4603 0.1286 0.2711; 0.5356 0.8772 0.2695; 0.0097 0.4130 0.2381; 0.0718 0.8209 0.2245; 0.9513 0.1004 0.2199; 0.5151 0.3270 0.2045; 0.5808 0.6203 0.2044", "Hf": "0.4673 0.7920 0.7646; 0.8597 0.0313 0.7623; 0.2840 0.2609 0.7580; 0.6986 0.4911 0.7559; 0.2349 0.9857 0.6854; 0.7373 0.2218 0.6824; 0.2572 0.4802 0.6813; 0.7016 0.7343 0.6760; 0.2431 0.2643 0.6083; 0.2382 0.7658 0.6074; 0.7052 0.5099 0.6069; 0.7057 0.0141 0.6065; 0.7030 0.7302 0.5339; 0.2386 0.9807 0.5339; 0.7059 0.2310 0.5335; 0.2406 0.4797 0.5334; 0.7034 0.0129 0.4608; 0.2408 0.7631 0.4603; 0.7033 0.5148 0.4599; 0.2429 0.2663 0.4596; 0.7191 0.2290 0.3891; 0.7143 0.7355 0.3887; 0.2432 0.9798 0.3859; 0.2413 0.4769 0.3856; 0.7296 0.5156 0.3180; 0.2697 0.2736 0.3155; 0.7061 0.0253 0.3127; 0.2705 0.7600 0.3126; 0.2037 0.9873 0.2452; 0.7424 0.7325 0.2430; 0.7758 0.2562 0.2410; 0.3771 0.4780 0.2313"}}, "notes_on_the_results": {"doubts": ["The bare film leaves this phase, so the energy of the change from it includes that, and is only rough. "]}, "run_times": ["a crystal's r²SCAN+rVV10 relaxation in VASP, with steps from PET-MAD (12 atoms): 430 s on 8 vCPUs (AMD EPYC).", "a search of the faces with the learned potential PET-MAD, 5 runs (48 to 96 atoms): 258 to 720 s each on 16 vCPUs (AMD EPYC, Intel Xeon).", "a film's r²SCAN+rVV10 relaxation in VASP, with steps from PET-MAD, 8 runs (96 atoms): 817 to 2,175 s each on 32 vCPUs (AMD EPYC, Intel Xeon).", "relaxations with the learned potential PET-MAD, 4 runs (48 to 96 atoms): 65 to 84 s each on 8 vCPUs (AMD EPYC, Intel Xeon).", "a film's single points in VASP, in r²SCAN+rVV10, r²SCAN, PBEsol and the LDA, with Bader's charges by critic2 (96 atoms): 1,596 s on 32 vCPUs (Intel Xeon).", "a film's one-shot HSE06 single point in VASP, after one in r²SCAN+rVV10 (96 atoms): 921 s on 32 vCPUs (Intel Xeon).", "a crystal's single points in VASP, in r²SCAN+rVV10, r²SCAN, PBEsol and the LDA, with Bader's charges by critic2, 3 runs (12 to 24 atoms): 144 to 327 s each on 8 vCPUs (AMD EPYC).", "a crystal's one-shot HSE06 single point in VASP, after one in r²SCAN+rVV10, 4 runs (12 to 24 atoms): 109 to 200 s each on 8 vCPUs (AMD EPYC).", "a crystal's r²SCAN+rVV10 relaxation in VASP, with steps from PET-MAD (12 atoms): 473 s on 16 vCPUs (AMD EPYC).", "a crystal's single points in VASP, in r²SCAN+rVV10, r²SCAN, PBEsol and the LDA, with Bader's charges by critic2 (12 atoms): 176 s on 16 vCPUs (AMD EPYC).", "a film's r²SCAN+rVV10 relaxation in VASP, with steps from PET-MAD, 15 runs (48 atoms): 650 to 9,196 s each on 16 vCPUs (AMD EPYC, Intel Xeon).", "a film's single points in VASP, in r²SCAN+rVV10, r²SCAN, PBEsol and the LDA, with Bader's charges by critic2 (48 atoms): 704 s on 16 vCPUs (Intel Xeon).", "a film's one-shot HSE06 single point in VASP, after one in r²SCAN+rVV10 (48 atoms): 666 s on 16 vCPUs (AMD EPYC).", "a film's HSE06 single point in VASP, after one in r²SCAN+rVV10 (48 atoms): 2,325 s on 32 vCPUs (Intel Xeon).", "a crystal's HSE06 single point in VASP, after one in r²SCAN+rVV10 (12 atoms): 427 s on 16 vCPUs (AMD EPYC)."]}